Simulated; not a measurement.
{"formula": "NaV2O6H", "space_group": "C2/c", "property": "spin–orbit splittings at the band edges", "method": {"name": "r²SCAN with spin–orbit coupling", "program": "dft", "known_error": "In our tests on 11 semiconductors with no atom heavier than tellurium, r²SCAN's split-off energies were typically 5% under the measured ones (in Carrier and Wei, arXiv:cond-mat/0403409), while its gaps are usually too narrow, and its spin splittings have had only one test against measurement (Sakano et al., arXiv:1205.3005)."}, "notes": ["The bands, and so the gap, were made self-consistent with spin–orbit coupling, with no atom moved.", "The crystal has an inversion, which with time reversal keeps every level twofold, so no band's spins are split.", "Coordinates of k are in the reciprocal axes of the conventional cell.", "The remaining notes are on the crystal's structure and ground state.", "In a chromate or an alkali metal's vanadate, the gap in r²SCAN can be too wide, as four were by 15 to 23% in our tests."], "structure": {"cell": {"a": 10.515, "b": 9.62, "c": 5.765, "beta": 105.9}, "sites": [["Na", "4e", 0, 0.1326, 0.25], ["V", "8f", 0.235, 0.4097, 0.23], ["O", "8f", 0.0962, 0.097, 0.6801], ["O", "8f", 0.1717, 0.256, 0.1937], ["O", "8f", 0.1805, 0.495, 0.4577], ["H", "4e", 0, 0.8857, 0.25]], "relaxed_in": "r²SCAN", "starting_structure": "a calculated one from the Alexandria database"}, "values": {"r²SCAN_gap_without_the_coupling_eV": 3.41, "r²SCAN_gap_with_the_coupling_eV": 3.41, "valence_top_at": "near k = (0.83, 0, −0.58)", "conduction_bottom_at": "near k = (0.33, 0, −0.42)", "valence_spin_splitting_meV": 0, "valence_spin_splitting_coefficient_α_eV_Å": 0, "conduction_spin_splitting_meV": 0, "conduction_spin_splitting_coefficient_α_eV_Å": 0}, "ground_state": {"method": "r²SCAN", "program": "dft", "energy_above_hull_meV_per_atom": 56, "magnetic_order": "none"}, "notes_on_the_results": {"notes": ["Without the coupling, neither edge is a threefold level that lies clear of the other bands, so no split-off energy is given."]}, "run_times": {"this_property": ["r²SCAN+SOC single point with band energies (20 atoms, 36 k-points, with a search for the band edges over many further k-points): 19 s on 16 vCPUs (Intel Xeon)."]}}